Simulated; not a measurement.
{"formula": "Ag2PtF6", "space_group": "R-3", "property": "orbital make-up of the electronic states", "method": {"name": "r²SCAN+rVV10, with Löwdin's projections of the states", "program": "our DFT code", "known_error": "In our tests on 61 crystals, our DFT code and VASP agreed within 0.05 eV on a centre and 1 point on a share nine times in ten, but another choice of orbitals often changes a share by 10 to 60% of itself, and typically moves a centre by 0.1 eV, or by 0.3 for an early metal's d and 0.7 for a metal's p."}, "notes": ["Our DFT code projects the states on free atoms' orbitals, made orthogonal by Löwdin's method, and our own script averages over energy, so counts and shares are approximate.", "A shell's centre is the mean energy of the middle 80% of its filled states, over all its element's atoms, and its marks are the means around their 10% and 90% points. Its count includes its share of the bonds, so a formally empty shell has one too.", "What a shell has below the lowest energy that is counted, as in the 2s bands of N, O and F, is left out, so its count can be short.", "Energies are from the valence-band top, and states are counted down to −12 eV. A shell may have gaps between its marks, so its centre is a mean and needn't be a level. Weight in a distant band can pull a mark far out, and the centre too.", "The shares of the highest filled and the lowest empty state are means over any states that are degenerate with them. Those within 0.3 eV can differ, since a flatter band nearby can outweigh that state.", "The rest of the states lies in shells that aren't named, such as most elements' outer s, or in no orbital, as between the atoms. Most metals' empty p shells aren't projected on, so their neighbours' counts and shares take in part of that weight.", "These states are calculated without spin–orbit coupling, which would split Pt 5d.", "The remaining notes are on the crystal's structure and ground state.", "r²SCAN+rVV10 puts Cu's and Ag's filled d levels too high, so such a compound's gap is typically 1 to 2 eV too narrow, and can close."], "caution": "The crystal's structure or ground state is in some doubt; see the notes after the results.", "values": {"filled_shells": {"Ag 4d": {"electrons_per_atom": 9.9, "centre_eV": -0.57, "lower_mark_eV": -2.0, "upper_mark_eV": -0.1}, "Pt 5d": {"electrons_per_atom": 7.4, "centre_eV": -3.81, "lower_mark_eV": -6.9, "upper_mark_eV": -0.7}, "F 2p": {"electrons_per_atom": 5.6, "centre_eV": -4.2, "lower_mark_eV": -6.5, "upper_mark_eV": -1.7}}, "shares_within_0.3_eV_of_the_valence_band_top_percent": {"Ag 4d": 76, "F 2p": 18, "Pt 5d": 5, "the rest": 1}, "shares_within_0.3_eV_of_the_conduction_band_bottom_percent": {"Pt 5d": 54, "F 2p": 39, "Ag 4d": 1, "the rest": 7}, "shares_of_the_highest_filled_state_percent": {"Ag 4d": 66, "F 2p": 23, "Pt 5d": 10, "the rest": 1}, "shares_of_the_lowest_empty_state_percent": {"Pt 5d": 55, "F 2p": 37, "Ag 4d": 1, "the rest": 6}}, "structure": {"cell": {"a": 6.052, "c": 11.534}, "sites": [["Ag", "6c", 0, 0, 0.2899], ["Pt", "3a", 0, 0, 0], ["F", "18f", 0.0412, 0.2926, 0.0879]], "relaxed_in": "r²SCAN+rVV10", "starting_structure": "a calculated one, made by putting other elements into a structure from the Materials Project or the Crystallography Open Database and relaxing it with the learned potential PET-OMat"}, "ground_state": {"method": "r²SCAN+rVV10", "program": "our DFT code", "energy_above_hull_meV_per_atom": 0, "magnetic_order": "none"}, "notes_on_the_results": {"notes": ["The remaining notes are on the crystal's structure and ground state.", "The crystal's relaxation moved far from the starting structure."]}, "run_times": {"this_property": ["Our DFT code, r²SCAN+rVV10 single point with density of states (9 atoms, 6×6×6 k-mesh, 12×12×12 k-mesh for the density of states): 13 s on 16 vCPUs (AMD EPYC)."]}}